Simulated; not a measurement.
{"property": "binding of a point defect to a dislocation", "host": "SiC", "host_structure": "4H", "dislocation": "basal 90° Shockley partial", "burgers_vector": "1/3⟨1-100⟩, 1.78 Å long", "line": "⟨11-20⟩", "glide_plane": "(0001)", "core": "C core", "form": "glide set, with the double-period reconstruction", "defect": "Be in place of Si", "series": ["Substitutes for Si, and its vacancy, at the basal 90° Shockley partial (C core; double period) in 4H-SiC, by defect", "Be in place of Si at the dislocations of 4H-SiC, by dislocation"], "definition": "The defect's energy in the perfect crystal less that at its best place found at the core, each over the same cell without it, so that a positive value means attraction. The defect is defined by the atoms added and removed, and may take any shape. The main value has the Fermi level at the middle of each method's own gap, and on each side the charge that HSE06 makes stable there, among those found. The cores' own bands keep their filling.", "cell": "A periodic cell of 896 atoms, 12.3 Å long along the line, has two straight dislocations of opposite sign, joined by a ribbon of single Shockley stacking fault. Each lies 19 Å from the nearest other, and the cell was strained to cancel its mean stress, except along the line. The two cores are chemically unlike. One dislocation takes the defect.", "method": "Plane-wave PAW DFT in our DFT code, at 0 K, with no vibrations or spin–orbit coupling. Every run has a cutoff of 330 eV (the middle of its fade, and below the program's default for many elements) and Gaussian smearing of 0.01 eV. r²SCAN relaxed the structures, at its own lattice. The values in HSE06 and a dielectric-dependent r²SCAN hybrid (15.1% exact exchange, which is 1/ε∞ in r²SCAN) are single points on those. Each supercell's energy follows our DFT code's search for lower electronic states, magnetic ones included. The reference is a perfect supercell of 896 atoms with the same length along the line. Forces are under 0.02 eV/Å, at the k-point (¼, ¼, ¼). Charged cells have Kumagai and Oba's correction, with r²SCAN's static permittivity (a mean of 10.0), and the two cells are aligned by the potential at the atoms farthest from the cores. A charge counts only where our own test finds its carriers bound to the defect, and not spread through the cell or along a core. A carrier that only a hybrid's own relaxation would trap is missed.", "search": "At the core the learned potential PET-MAD made 64 relaxations, from unlike sites and from random leaps. At each charge of the main search another learned potential relaxed 44 starts. DFT relaxed 24 structures: the lowest of those and some sites picked for their strain or bonding, and at other charges its own lowest and some with a bond opened. The perfect crystal was searched likewise, with 11 in DFT.", "known_errors": "This kind of calculation missed its small check against measurements. In Si, r²SCAN binds neutral O 44% and neutral B 90% more strongly than measured, and neutral Au 53% more weakly, though measurements average over sites. A weaker check of sites, mostly against images of nitride alloys, passed with 9 of 10: in eight cases in GaN, AlN and diamond (four from one experiment) r²SCAN puts the solute on the observed side of the core, as its size alone would, and in GaN it picks the dislocation that gathers more Al, but not the one that gathers more Mg. Binding energies in other hosts, and the charge levels, are unchecked. In 15 repeats, a cell with 1.8 times the atoms changed r²SCAN's binding by 0.025 eV (3%) on average, and by up to 0.08 eV (20%) for a charged dopant in GaAs. In 5, a longer line changed it by 0.016 eV (1%) on average. In 29 random cases, two searches from different seeds, one twice as wide and neither with exchanges of atoms, gave main values within 0.05 eV in 25. For a vacancy and an interstitial in SiC they differed by 0.6 and 0.7 eV (19 and 66%). In 6 cases the energy at some charge differed by over 0.1 eV, so the other charges and the levels are less sure. On 67 bindings in 14 semiconductors, r²SCAN in VASP differed by 0.024 eV (2%) on average, and at most by 0.18 eV (43%), for Cu in InP. That leaves out five in which VASP ended in another spin state, and those in which it gave no value. In 58 tests of r²SCAN, PBEsol and RPBE on small cells, these settings gave forces within 0.5% of those at 600 eV with the default cores.", "charge": {"at_the_core": -1, "in_the_perfect_crystal": -2}, "binding_energy_eV": {"r²SCAN": 0.51, "HSE06": 0.63, "dielectric-dependent r²SCAN hybrid": 0.65}, "agreement": "All find attraction. They span 0.14 eV, or 23% of their mean size.", "by_charge": {"+2": {"r²SCAN at the core": "leaves holes in a band", "r²SCAN in the perfect crystal": "leaves holes in a band"}, "+1": {"r²SCAN at the core": "leaves holes in a band", "r²SCAN in the perfect crystal": "not calculated"}, "0": {"r²SCAN at the core": "3 C at 1.73–1.79 Å, 0.0 μB", "r²SCAN in the perfect crystal": "4 C at 1.80–2.20 Å, 2.0 μB", "binding_eV": {"r²SCAN": 1.67, "HSE06": 2.0}}, "−1": {"r²SCAN at the core": "3 C at 1.70–1.87 Å, 1.0 μB", "r²SCAN in the perfect crystal": "4 C at 1.83–2.26 Å, 1.0 μB", "binding_eV": {"r²SCAN": 1.01, "HSE06": 1.09}}, "−2": {"r²SCAN at the core": "4 C at 1.80–2.07 Å, 0.0 μB", "r²SCAN in the perfect crystal": "4 C at 1.90–1.91 Å, 0.0 μB", "binding_eV": {"r²SCAN": 0.17, "HSE06": 0.16}}}, "charge_levels": {"about": "Transitions between the charges that count, in eV above the perfect crystal's valence edge, so with no shallow, hydrogen-like ones. HSE06 has only the charges that r²SCAN makes stable, or nearly so, in or near its gap, at the core or in the crystal. The core's are given only within the window in which the clean core stays neutral, as judged by the clean array's bands and by opening a bond to trap two carriers.", "r²SCAN": {"crystal's_gap": 2.61, "in_the_perfect_crystal": {"0/−1": 0.14, "−1/−2": 0.81}, "window": [0.48, 2.4], "at_the_core": {"0/−1": 0.8, "−1/−2": 1.64}, "binding_eV_with_the_Fermi_level_at_the_window's_ends": [1.33, 0.17]}, "HSE06": {"crystal's_gap": 3.14, "in_the_perfect_crystal": {"0/−1": 0.26, "−1/−2": 1.12}, "window": [0.49, 2.91], "at_the_core": {"0/−1": 1.18, "−1/−2": 2.04}, "binding_eV_with_the_Fermi_level_at_the_window's_ends": [1.77, 0.16]}}, "by_place": {"about": "r²SCAN's binding at each unlike place that it relaxed, with the charge 0 there and in the perfect crystal. It leaves out 2 where the defect didn't hold that charge or the other dislocation changed, which may be lower. The crystal has hexagonal and cubic sites, and the reference is the lower, so a place of the other sort includes their difference.", "columns": ["x from the core's middle (Å)", "y", "the clean site's volume (% over the crystal's)", "nearest atoms", "binding (eV)"], "rows": [[0.0, -2.4, -2.3, "3 C at 1.73–1.79 Å, with 0 μB, for 2 in the crystal", 1.67], [0.0, -2.4, -2.1, "3 C at 1.73–1.77 Å, with 0 μB, for 2 in the crystal", 1.6], [0.5, 0.8, 5.9, "3 C at 1.69–1.85 Å, with 0 μB, for 2 in the crystal", 1.41], [3.2, 0.8, 7.4, "3 C at 1.72–1.83 Å, with 0 μB, for 2 in the crystal", 1.05], [2.6, -2.3, -5.8, "3 C at 1.74–1.79 Å, with 0 μB, for 2 in the crystal", 0.79]]}, "structures_in_r²SCAN": {"about": "Of the main states. Atoms are given in Å from the guest, with z along the line, and at the core y normal to (0001). The crystal's nearest neighbours are 1.89 Å apart. A Löwdin charge depends on its basis, and suits only a comparison of the two places.", "clean_core": {"period_ang": 6.16, "in_6.16_ang_of_line": {"rings_of_3_4_5_or_7_atoms": {"5": 4, "7": 8}, "atoms_without_their_four_usual_neighbours": {"C bonded to 1 C and 3 Si": 4}}, "shortest_and_longest_bonds_ang": {"Si–C": [1.82, 2.0], "C–C": [1.68, 1.69]}, "least_and_greatest_bond_angle_deg": [92, 136]}, "at_the_core": {"ang_from_the_core's_middle": 0.9, "side": "away from the extra half-plane (stretched)", "clean_site's_Voronoi_volume_percent_over_the_crystal's": 5.9, "clean_site's_neighbours": {"C": 4}, "electron's_potential_energy_at_the_clean_site_over_the_far_atoms'_eV": -0.14, "nearest_atoms": "3 C at 1.70–1.87 Å", "ang_off_its_site": 0.42, "host_atoms_that_moved_over_0.3_bonds": 0, "Lowdin_charge_e": 1.49, "moment_added_to_the_cell_muB": 1.0, "guest's_Hirshfeld_moment_muB": 0.02, "charge_correction_eV": 0.07, "atoms": ["Be 0.00 0.00 0.00", "C -1.15 -0.83 0.94", "C 1.68 -0.76 -0.03", "C -0.48 1.80 -0.14", "Si 1.28 2.41 -0.09", "C -2.66 -0.83 0.17", "Si 2.37 -0.11 1.54", "C 0.19 -1.02 -2.65", "Si -1.11 -0.11 2.70", "Si 2.50 -0.10 -1.52", "Si -0.61 -2.62 1.31", "Si -1.47 2.41 1.37", "Si -1.45 2.38 -1.62", "C 2.23 1.80 1.48", "Si -0.41 -2.67 -1.79", "Si 1.97 -2.60 -0.07", "C 2.25 1.80 -1.62"]}, "in_the_perfect_crystal": {"nearest_atoms": "4 C at 1.90–1.91 Å", "ang_off_its_site": 0.0, "host_atoms_that_moved_over_0.3_bonds": 0, "Lowdin_charge_e": 1.51, "moment_added_to_the_cell_muB": 0.0, "charge_correction_eV": 0.28, "atoms": ["Be 0.00 0.00 0.00", "C -0.89 -0.63 1.55", "C -0.89 -0.63 -1.55", "C 1.79 -0.63 0.00", "C 0.00 1.91 0.00", "Si -2.62 -0.01 1.53", "Si -2.62 -0.01 -1.53", "Si -0.87 2.49 1.50", "Si -0.87 2.49 -1.50", "Si 1.74 2.49 0.00", "Si 2.64 -0.01 -1.50", "Si 2.64 -0.01 1.50", "Si -0.02 -0.01 3.04", "Si -0.02 -0.01 -3.04", "Si 1.77 -2.47 0.00", "Si -0.88 -2.47 -1.53", "Si -0.88 -2.47 1.53"]}}, "run_times": ["r²SCAN relaxation of the host alone in the dipole's cell, with a search for lower electronic states, in our DFT code (896 atoms): 516 s on 32 vCPUs (AMD EPYC).", "a search of a defect's sites and shapes, with the learned potential PET-MAD, 2 runs (896 atoms): 188 to 346 s each on 16 vCPUs (AMD EPYC).", "r²SCAN relaxation of the defect in the dipole's cell, with a search for lower electronic states, in our DFT code, 24 runs (896 atoms): 33 to 228 s each on one H100.", "relaxations with a learned potential, and not DFT, 9 runs (896 atoms): 5 to 19 s each on one shared H100.", "HSE06 single point of the defect in the dipole's cell, with a search for lower electronic states, in our DFT code, 3 runs (896 atoms): 60 to 66 s each on one H100.", "HSE06 single point of the host alone in the dipole's cell, with a search for lower electronic states, in our DFT code (896 atoms): 58 s on one H200.", "r²SCAN relaxation of carriers that the clean core traps, in the dipole's cell, with a search for lower electronic states, in our DFT code, 2 runs (896 atoms): 707 to 1,144 s each on 32 vCPUs (AMD EPYC).", "HSE06 single point of carriers that the clean core traps, in the dipole's cell, with a search for lower electronic states, in our DFT code (896 atoms): 91 s on one H200.", "dielectric-dependent r²SCAN hybrid single point of the defect in the dipole's cell, with a search for lower electronic states, in our DFT code (896 atoms): 84 s on one H100.", "dielectric-dependent r²SCAN hybrid single point of the host alone in the dipole's cell, with a search for lower electronic states, in our DFT code (896 atoms): 86 s on one H100.", "r²SCAN relaxation of the host alone in the perfect supercell, with a search for lower electronic states, in our DFT code (896 atoms): 455 s on 32 vCPUs (AMD EPYC).", "r²SCAN relaxation of the defect in the perfect supercell, with a search for lower electronic states, in our DFT code, 11 runs (896 atoms): 32 to 186 s each on one H100.", "HSE06 single point of the defect in the perfect supercell, with a search for lower electronic states, in our DFT code, 3 runs (896 atoms): 63 to 132 s each on one H100.", "HSE06 single point of the host alone in the perfect supercell, with a search for lower electronic states, in our DFT code (896 atoms): 61 s on one H200.", "dielectric-dependent r²SCAN hybrid single point of the defect in the perfect supercell, with a search for lower electronic states, in our DFT code (896 atoms): 85 s on one H100.", "dielectric-dependent r²SCAN hybrid single point of the host alone in the perfect supercell, with a search for lower electronic states, in our DFT code (896 atoms): 88 s on one H100."]}